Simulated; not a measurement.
{"step": "Ni(cyclo[CCHCHCHCH])(Cp)* → Ni(Cp)* + cyclo[CCHCHCHCH]*", "abbreviations": {"Cp": "cyclopentadienyl, C5H5"}, "face": "Ni(111)", "about": "Part of a network of reactions for the thermal atomic layer deposition of Ni on itself. The slab was cut from the crystal at rev-vdW-DF2's lattice (a = 3.497 Å), and is 6.1 Å thick, with its lowest 50% of atoms held. It's a magnet in rev-vdW-DF2, with up to 0.7 μB on an atom, and the learned potentials that proposed its structures take no spin. In rev-vdW-DF2's tests of this slab with Cl, CO and an adatom, a finer k-mesh than the energies' moved an energy of adsorption by up to 0.01 eV (0.8%), a wider cell (where the site was the same) by 0.007 eV (0.4%), and more held layers by 0.01 eV (0.6%), where the percentages are of those energies' mean size. r²SCAN+rVV10 makes the clean slab a stronger magnet than rev-vdW-DF2 does (0.81 μB an atom against 0.65), and can stand apart on it: counted from CH₄ and H₂, it puts a C atom 0.48 eV higher, against at most 0.13 on the pure metals without spin.", "method": "Plane-wave PAW DFT in our DFT code. rev-vdW-DF2 made the structures and vibrations, from starts that learned potentials proposed, and r²SCAN+rVV10, optB88-vdW and RPBE are single points on those structures. optB88-vdW is close kin to rev-vdW-DF2, so their agreement shows little, and RPBE has no dispersion, so it binds large fragments too weakly. A star marks what is adsorbed. Each fragment is alone in its cell on a clean face, where a film that grows is crowded and rough. Energies are electronic, with no zero-point energy unless they say so. The slab is Ni100, with its lowest 50 atoms held, in a cell of 1.32 nm² by 25 Å, with a dipole correction. Its k-mesh is 2×2 shifted for structures and 2×2 shifted for energies, which are extrapolated from a Gaussian smearing of 0.2 eV. Each energy had a search for lower electronic states. rev-vdW-DF2's also tested for a magnet, and the other methods have spin only where it found one. Wavenumbers are with the slab held still, so by the reduced mass the stretch of a bond to one of its atoms is too low, by up to about half where that atom is much the lighter. Reactants and products are each at their lowest found, and apart, from runs that aren't among those timed here. Atoms count as bonded within 1.22 times the sum of their covalent radii plus 0.1 Å, and hollows of different stacking aren't told apart.", "search": "The learned potential PET-MAD began 32 scans, and refined the lowest, which it also tried at 24 other places. Another learned potential climbed from 32 copies of the lowest tops. DFT tried 2 of the lowest paths, and a lower one may exist. Moves between sites and conformers are taken to be faster than the step. One calculator jumped between all these structures, which is the likely cause of any warning on its trajectory's energy.", "known_errors": ["Against 15 barriers of small molecules on Ru, Rh, Ir and NiAl, derived from measurements (three are those of functionals that match molecular beams, one of them RPBE), the mean absolute error was 0.41 eV (46% of the mean size) in rev-vdW-DF2, 0.50 (55%) in r²SCAN+rVV10, 0.35 (39%) in optB88-vdW and 0.16 (18%) in RPBE. On average rev-vdW-DF2 put the 7 from the gas 0.56 eV (77%) too low, the 5 splittings on the surface 0.29 eV (31%) too low and the 3 recombinations 0.28 eV (22%) too high. In rev-vdW-DF2, 29 differences between them of over 0.2 eV (0.87 on average) were 58% off, and 86% had the right sign. So rev-vdW-DF2 missed our pass mark (0.2 eV and 25%, with differences under 50% off and 85% right in sign). RPBE met it. Trends between faces are barely tested. No measured case had a halogen, a precursor or a large ligand, or was on Mo or a silicide.", "In all 26 whole reactions that were checked against tabulated enthalpies (of metal halides, carbonyls and RuO₄), all four methods put the way from the gaseous precursor to the film too far uphill, by a mean 1.6 to 1.9 eV a molecule (47% to 57% of the mean size). Their spread doesn't show this error, and how it's shared among the steps is unknown.", "A random 162 steps were searched again on PET-MAD alone, about three times as hard and from another seed. In rev-vdW-DF2 its top was over 0.1 eV lower (about 14% of a typical barrier) in 24, and that much higher in 11. Only 10 of the lower ones were converged saddles that lead to the products, and those were at most 0.5 eV lower.", "As a test of the program alone, VASP made r²SCAN+rVV10 single points on the same structures for 1099 steps of smaller fragments without spin. Its barriers differed from our DFT code's by a mean 0.004 eV (0.6% of their mean size), and by at most 0.03."], "outcome": "On the lowest proposed path DFT found no saddle, and its products relaxed straight back to the reactants. The path may rise further, so the barrier is a lower bound for it. The top is no stationary point: DFT relaxed it with its reacting coordinates held where PET-MAD's path was highest, and with springs on any other bond within the adsorbate that was about to part.", "top_above_the_reactants_eV": {"rev-vdW-DF2": 0.83, "r²SCAN+rVV10": 0.86, "optB88-vdW": 0.88, "RPBE": 1.25, "range": "0.42 eV, 44% of their mean size (0.05 eV without RPBE)"}, "reaction_energy_eV": {"rev-vdW-DF2": 0.74, "r²SCAN+rVV10": 0.87, "optB88-vdW": 0.69, "RPBE": 0.42, "range": "0.45 eV, 66% of their mean size (0.18 eV without RPBE)", "signs": "agree"}, "rates": {"about": "By transition-state theory, at kT/h over the highest in free energy of the top and the two sides, with no tunnelling, diffusion or count of equivalent paths. Where two fragments meet, a constant is per site, and is to be multiplied by both coverages. The adsorbate's atoms vibrate harmonically on a rigid slab, with imaginary modes and those under 50 cm⁻¹ raised to that, which understates the entropy of what is loosely bound.", "°C": [200, 300, 400], "forward": {"rev-vdW-DF2_zero_point_change_to_the_top_eV": -0.12, "rev-vdW-DF2_prefactor_over_the_top_at_300_°C_per_s": "1.8e+12", "log10_rate_constant_per_s": {"rev-vdW-DF2": [4.6, 6.0, 7.0], "r²SCAN+rVV10": [4.3, 5.7, 6.7], "optB88-vdW": [4.1, 5.6, 6.6], "RPBE": [0.1, 2.3, 3.8], "range": [4.5, 3.7, 3.2], "range_without_RPBE": [0.5, 0.4, 0.4]}}, "backward": {"rev-vdW-DF2_zero_point_change_to_the_top_eV": -0.1, "rev-vdW-DF2_prefactor_over_the_top_at_300_°C_per_s": "4.2e+11", "log10_rate_constant_per_s": {"rev-vdW-DF2": [11.7, 11.7, 11.7], "r²SCAN+rVV10": [12.8, 12.6, 12.5], "optB88-vdW": [10.8, 10.9, 11.1], "RPBE": [3.8, 5.2, 6.2], "range": [9.0, 7.4, 6.3], "range_without_RPBE": [2.0, 1.7, 1.4]}}}, "in_rev-vdW-DF2": {"apart": {"Ni(cyclo[CCHCHCHCH])(Cp)*": "Ni to 3 Ni; C to 2 Ni; C to 1 Ni (×4)", "Ni(Cp)*": "Ni to 3 Ni", "cyclo[CCHCHCHCH]*": "C to 3 Ni; C to 1 Ni (×4)"}, "along_the_path": {"before": {"eV_against_the_top_on_the_structures_mesh": -0.6, "parting_Ni1–C12_Å": 1.91, "bonded": "Ni to 3 Ni; C to 1 Ni (×7); C to 2 Ni"}, "top": {"eV_against_the_top_on_the_structures_mesh": 0.0, "parting_Ni1–C12_Å": 2.63, "bonded": "Ni to 3 Ni; C to 1 Ni (×6); C to 3 Ni; C to 2 Ni"}}, "at_the_top": {"bonds_to_the_slab_Å": {"Ni1–Ni(s)": [2.25, 2.37, 2.54], "C2–Ni(s)": [2.05], "C4–Ni(s)": [2.17, 2.29, 2.34], "C6–Ni(s)": [2.06], "C12–Ni(s)": [1.92, 2.29], "C13–Ni(s)": [1.96], "C15–Ni(s)": [2.21], "C17–Ni(s)": [2.19], "C19–Ni(s)": [1.97]}, "own_bonds_Å": {"C2–C4": 1.47, "C4–C6": 1.46, "Ni1–C8": 1.96, "C6–C8": 1.46, "Ni1–C10": 2.05, "C2–C10": 1.47, "C8–C10": 1.43, "C12–C13": 1.47, "C13–C15": 1.46, "C15–C17": 1.44, "C12–C19": 1.47, "C17–C19": 1.47}, "bader_charge_e": -0.68, "bader_charges_e": {"Ni1": 0.28, "C2": -0.12, "C4": -0.19, "C6": -0.1, "C8": -0.12, "C10": -0.11, "C12": -0.29, "C13": -0.13, "C15": -0.12, "C17": -0.12, "C19": -0.13}, "work_function_eV": {"clean": 5.34, "with_it": 4.2}, "d_band_centre_of_the_bonded_atoms_when_clean_eV": -1.46, "moment_of_the_cell_μB": {"clean": 64.57, "with_it": 62.63}, "largest_move_of_a_slab_atom_Å": 0.29, "wavenumbers_cm-1": "52i 59 73 99 105 153 171 193 197 212 264 289 334 369 376 546 564 579 595 672 692 703 730 732 748 750 755 772 775 830 831 869 908 937 944 950 982 994 1000 1015 1024 1101 1183 1218 1222 1239 1266 1286 1297 1330 1352 2786 3021 3042 3055 3056 3065 3080 3098 3110", "structure_Å": "Ni1 0.00 0.00 1.87; C2 -3.10 -0.25 2.15; H3 -3.88 -0.94 2.49; C4 -3.40 1.16 1.84; H5 -4.43 1.57 1.99; C6 -2.23 1.95 2.21; H7 -2.29 3.01 2.46; C8 -1.29 1.07 2.90; H9 -0.58 1.45 3.64; C10 -1.80 -0.27 2.82; H11 -1.52 -1.10 3.49; C12 2.41 -1.05 1.65; C13 3.69 -0.39 1.93; H14 3.76 0.63 2.33; C15 4.69 -1.42 2.15; H16 5.66 -1.22 2.62; C17 4.04 -2.70 2.16; H18 4.44 -3.59 2.64; C19 2.61 -2.47 1.93; H20 1.83 -3.15 2.30; Ni(s) -1.00 -0.44 -0.10; Ni(s) 1.50 -0.41 0.08; Ni(s) 0.27 1.73 0.04; Ni(s) -3.42 -0.44 0.14; Ni(s) -2.19 1.80 0.16; Ni(s) -4.68 1.75 0.04; Ni(s) 2.68 -2.60 -0.03; Ni(s) 3.99 -0.33 -0.01; Ni(s) 5.15 -2.52 0.28"}}, "notes": ["Whatever has over nine atoms other than H is in a wider cell than the rest. Each energy is taken against its own cell's clean slab."], "doubts": ["Some of these results are doubtful; see the notes after them."], "notes_on_the_results": {"doubts": ["Ni(cyclo[CCHCHCHCH])(Cp)* has a ring that lies on the slab, and holds its Ni by only one carbon, so it's well on the way to splitting."]}, "run_times": ["a search for a fragment's poses with the learned potential PET-MAD (120 atoms): 1,627 s on 16 vCPUs (AMD EPYC).", "a search for a step's saddles with the learned potential PET-MAD (120 atoms): 1,838 s on 16 vCPUs (AMD EPYC).", "rev-vdW-DF2 search for a saddle and its ends in our DFT code, with the learned potential PET-MAD choosing the steps (120 atoms): 10,624 s on 16 vCPUs (Intel Xeon).", "rev-vdW-DF2 relaxation of a slab in our DFT code (100 atoms): 535 s on 16 vCPUs (Intel Xeon).", "rev-vdW-DF2 single point on a slab in our DFT code, with a search for lower electronic states, 3 runs (100 to 120 atoms): 239 to 577 s each on 16 vCPUs (AMD EPYC, Intel Xeon).", "r²SCAN+rVV10 single point on a slab in our DFT code, with a search for lower electronic states, 2 runs (100 to 120 atoms): 732 to 941 s each on 16 vCPUs (AMD EPYC, Intel Xeon).", "optB88-vdW single point on a slab in our DFT code, with a search for lower electronic states, 2 runs (100 to 120 atoms): 526 to 596 s each on 16 vCPUs (Intel Xeon).", "RPBE single point on a slab in our DFT code, with a search for lower electronic states, 2 runs (100 to 120 atoms): 389 to 714 s each on 16 vCPUs (Intel Xeon).", "searches for saddles and their ends with a learned potential, and not DFT (120 atoms): 34 s on one shared H100.", "rev-vdW-DF2 force constants of an adsorbate by finite differences in our DFT code, 4 runs (120 atoms): 1,533 to 2,519 s each on 16 vCPUs (AMD EPYC, Intel Xeon)."]}